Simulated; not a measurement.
{"formula": "Cu3B7O13Br", "space_group": "F-43c", "property": "magnetic ground state among collinear orders", "method": {"name": "r²SCAN+U (U = 3 eV on Cu)", "program": "dft", "known_error": "It can choose the wrong order, or give one to a crystal that really has none, and on three antiferromagnets of divalent Cu in our tests, r²SCAN with a U made the strongest coupling 1.3 to 1.9 times the measured one. Its competing phases and elements may have used any of our builds. Put on one zero, their energies agreed within 0.13 meV per atom in nine of ten, but about one magnetic run in fifty ended in another state."}, "notes": ["The moments are spins alone, and a site's is that within a sphere whose radius is about 0.4 of its atom's shortest bond.", "A label such as O2 counts that element's sites, in the structure's order.", "In our tests on ten oxides and oxychlorides of divalent Cu, the gap in r²SCAN with a U missed measured ones by 0.4 eV on average, and was from 1.0 too narrow to 0.4 too wide."], "caution": "Some of these results are doubtful; see the notes after them.", "structure": {"cell": {"a": 11.957}, "sites": [["Cu", "24c", 0, 0.25, 0.25], ["B", "24d", 0.25, 0, 0], ["B", "32e", 0.081, 0.081, 0.081], ["O", "8a", 0, 0, 0], ["O", "96h", 0.0174, 0.0991, 0.1803], ["Br", "8b", 0.25, 0.25, 0.25]], "relaxed_in": "r²SCAN+U (U = 3 eV on Cu)", "starting_structure": "a measured one from the Crystallography Open Database"}, "values": {"magnetic_order": "antiferromagnetic", "kind_of_order_is_decided_in_this_method": true, "net_moment_μB_per_formula_unit": 0.0, "site_moments_μB": {"Cu": [0.77, -0.77], "O2": [0.04, -0.04]}, "list_of_orders": [{"order": "the ground state's order (spins opposed in half of the Cu–Cu pairs at 4.23 Å, all of the other Cu–Cu pairs at 5.98 Å and all of the bridged Cu–Cu pairs at 5.98 Å)", "energy_meV_per_magnetic_atom": -5.1}, {"order": "spins opposed in 2/3 of the Cu–Cu pairs at 4.23 Å, 2/3 of the other Cu–Cu pairs at 5.98 Å and none of the bridged Cu–Cu pairs at 5.98 Å", "energy_meV_per_magnetic_atom": -3.3}, {"order": "spins opposed in half of the Cu–Cu pairs at 4.23 Å, 2/3 of the other Cu–Cu pairs at 5.98 Å and 2/3 of the bridged Cu–Cu pairs at 5.98 Å", "energy_meV_per_magnetic_atom": -3.3}, {"order": "parallel spins", "energy_meV_per_magnetic_atom": 0}]}, "ground_state": {"method": "r²SCAN+U", "program": "dft", "energy_above_hull_meV_per_atom": 0}, "notes_on_the_results": {"notes": ["By their coarse meshes of k-points, the list's energies can be several meV off.", "Spins are opposed in half of the Cu–Cu pairs at 4.23 Å and in all at 5.98 Å. The spins form alternating (111) layers, 3.5 Å apart. The pairs that Br bridges at over 140° are Cu–Br–Cu at 5.98 Å (180°), all opposed.", "This is the lowest state found from 11 collinear starts. The list's distances and energies, per Cu, are from rougher runs with fewer k-points, on the structure relaxed from parallel spins. With the full k-points, and relaxed only where that promised a gain, this state lies 5.1 meV per Cu below parallel spins. Relaxing this order promised next to no gain, so its structure is the one to which the parallel start relaxed. In rougher runs, whose k-points may differ, another magnetic order lies only 1.8 meV per Cu above the one that is given, and has a gap in r²SCAN+U that is about 0.4 eV narrower. The list leaves out further states, from −2.6 up.", "The electrons with a U may settle in several states, and this is the lowest that a search found in this cell."]}}